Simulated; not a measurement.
{"formula": "Tb2SiO4Se", "space_group": "Pbcm", "property": "lattice thermal conductivity", "of": {"temperature_K": 300}, "method": {"name": "the phonons' Boltzmann equation with three-phonon, four-phonon and isotope scattering, and wave-like tunnelling between branches, on forces from r²SCAN", "program": "Our DFT code, phono3py 4.13 and FourPhonon 1.3, with our own scripts for the force constants", "known_error": "In our test of r²SCAN near 300 K on 44 crystals that are bonded in three dimensions, it lay typically 13% above single crystals' measured values and 50% above polycrystals', and one in ten was off by a factor of 2."}, "notes": ["The conductivity is a mean over directions, for the perfect lattice as it is at 0 K, whether or not that survives to this temperature.", "The force constants were fitted to the forces in 46 randomly displaced supercells, with Born charges found by perturbation theory in our DFT code with r²SCAN.", "The strongest bonds set the cubic forces' share, which says little of a loosely held atom.", "The carriers' medians are weighted by the heat that each mode carries, and that of the free path needn't be the product of the other two. These medians follow whichever modes still carry the heat, so more scattering can raise them.", "Branches are counted from the lowest at each wavevector.", "The phonons' mesh has 147 wavevectors, and a listed mode's share of the heat is that of all its equivalent wavevectors together. The modes nearest Γ also stand for the longer waves that the mesh misses, so their shares, and those of the lowest frequencies, depend on the mesh.", "Tunnelling between branches is in the conductivity, and is left out of the shares of the heat and of the medians.", "The 4f levels of Tb, which scatter phonons and hold heat in a real crystal, are left out.", "An element's sites are numbered in the order in which the structure lists them.", "Wavevectors q are in the reciprocal axes of the conventional cell.", "Our tests of these vibrations against measurement had no crystal with a partly filled 4f shell in the core.", "The remaining notes are on the crystal's structure and ground state.", "Tb is calculated as trivalent, with its 4f electrons held in the core, so their moment and levels are left out. Its PAW file is pslibrary's, regenerated with an added f projector that was set by agreement with VASP.", "Tb's filled 4f level can really lie above the anions' bands, and narrow the gap greatly.", "The gap in r²SCAN is usually too narrow, unless a real 4f level lies inside it."], "values": {"conductivity_W_per_m_K": 2.9, "conductivity_by_axis_W_per_m_K": {"a": 2.5, "b": 3.9, "c": 2.2}, "isotopically_pure_conductivity_W_per_m_K": 2.9, "conductivity_in_100_nm_grains_W_per_m_K": 2.2, "conductivity_by_axis_within_one_100_nm_grain_W_per_m_K": {"a": 1.8, "b": 2.9, "c": 1.8}, "frequency_below_which_heat_is_carried_in_100_nm_grains_cm-1": {"50%": 73, "90%": 316}, "percent_of_heat_by_the_lowest_three_branches_in_100_nm_grains": 42, "lattice_thermal_diffusivity_mm2_per_s": 1.3, "isochoric_heat_capacity_MJ_per_m3_K": 2.21, "heat_carriers": {"median_free_path_nm": 16, "median_speed_km_per_s": 2.2, "median_lifetime_ps": 8.5, "percent_of_heat_capacity_that_carries_half_the_heat": 0.95}, "frequency_below_which_heat_is_carried_cm-1": {"50%": 54, "90%": 248}, "percent_of_heat_by_frequency_cm-1": {"0 to 50": 47, "50 to 100": 26, "100 to 150": 11, "150 to 200": 5, "200 to 250": 1, "250 to 300": 2, "300 to 350": 2, "350 to 400": 1, "400 to 450": 1, "over 450": 4}, "percent_of_heat_by_branch": {"1": 19, "2": 21, "3": 16, "4": 2, "5": 2, "6": 3, "7 to 96": 38}, "modes_that_carry_the_most_heat": [{"branch": 3, "at": "q = (0, 1/7, 0)", "equivalent_wavevectors": 2, "frequency_cm-1": 38, "speed_km_per_s": 5.3, "lifetime_ps": 31, "percent_of_heat": 5.8}, {"branch": 3, "at": "q = (1/7, 0, 0)", "equivalent_wavevectors": 2, "frequency_cm-1": 41, "speed_km_per_s": 4.6, "lifetime_ps": 24, "percent_of_heat": 4.1}, {"branch": 1, "at": "q = (0, 1/7, 0)", "equivalent_wavevectors": 2, "frequency_cm-1": 20, "speed_km_per_s": 2.8, "lifetime_ps": 67, "percent_of_heat": 3.3}, {"branch": 2, "at": "q = (1/7, 1/7, 0)", "equivalent_wavevectors": 4, "frequency_cm-1": 32, "speed_km_per_s": 2.8, "lifetime_ps": 28, "percent_of_heat": 3.0}, {"branch": 2, "at": "q = (0, 1/7, 0)", "equivalent_wavevectors": 2, "frequency_cm-1": 21, "speed_km_per_s": 3.1, "lifetime_ps": 48, "percent_of_heat": 2.9}, {"branch": 3, "at": "q = (1/7, 1/7, 0)", "equivalent_wavevectors": 4, "frequency_cm-1": 54, "speed_km_per_s": 4.1, "lifetime_ps": 12, "percent_of_heat": 2.8}, {"branch": 2, "at": "q = (0, 0, 1/3)", "equivalent_wavevectors": 2, "frequency_cm-1": 29, "speed_km_per_s": 2.6, "lifetime_ps": 32, "percent_of_heat": 2.6}, {"branch": 2, "at": "q = (1/7, 0, 0)", "equivalent_wavevectors": 2, "frequency_cm-1": 24, "speed_km_per_s": 2.9, "lifetime_ps": 37, "percent_of_heat": 2.5}], "heat_capacity_weighted_anharmonic_linewidth_percent_of_frequency": 1.7, "cubic_forces_at_classical_thermal_displacements_percent_of_harmonic": 14, "four_phonon_percent_of_heat_carrying_phonons_scattering": 4, "tunnelling_percent_of_conductivity": 9}, "structure": {"cell": {"a": 6.026, "b": 6.965, "c": 10.8}, "sites": [["Tb", "4c", 0.1079, 0.25, 0], ["Tb", "4d", 0.3691, 0.5302, 0.25], ["Si", "4c", 0.6122, 0.25, 0], ["O", "8e", 0.2254, 0.57, 0.0321], ["O", "8e", 0.4465, 0.239, 0.62], ["Se", "4d", 0.0763, 0.8773, 0.25]], "relaxed_in": "r²SCAN", "starting_structure": "a measured one from the Crystallography Open Database"}, "ground_state": {"method": "r²SCAN", "program": "our DFT code", "energy_above_hull_meV_per_atom": 0, "magnetic_order_without_4f_moments": "none"}, "notes_on_the_results": {"notes": ["The conductivity would be 4% higher without four-phonon scattering, and unchanged in the relaxation-time approximation.", "Our own correction for the longest sound waves, which phono3py's mesh samples poorly, gives 13% of the conductivity.", "The grains' walls are taken to scatter every phonon. The conductivity in grains includes 0.27 W/(m K) of tunnelling, which was calculated again with the walls' scattering added to the modes' widths. The values by axis within one grain include tunnelling.", "Tunnelling isn't calculated again for the mean values without four-phonon scattering and with one isotope of each element, but is held at 0.27 W/(m K).", "By the fitted force constants, the lowest optical mode at Γ is 48 cm⁻¹, with 84% of its kinetic energy on Tb (82% on Tb1); and the lowest mode of the waves that double the cell, at q = (0, 0, 1/2), is 42 cm⁻¹, moving the atoms mostly along b, with 69% of its kinetic energy on Tb (45% on Tb1 and 24% on Tb2), 15% on Se and 11% on O. A mode can be low because its atoms are heavy, so these shares needn't show which atom is held most loosely.", "A separate calculation of its harmonic spectrum, by frozen waves, found no imaginary mode at its own wavevectors."]}, "run_times": {"this_property": ["Drawing of randomly displaced supercells: 2 s on 4 vCPUs (AMD EPYC).", "Our DFT code, r²SCAN single point, 50 runs: from 12 s (96 atoms, 2 k-points) to 70 s (160 atoms, 6 k-points) on 16 vCPUs (AMD EPYC), summing to 22 min.", "Our DFT code, r²SCAN DFPT permittivity and Born charges with their ground state (32 atoms, 24 k-points, 192-point k-mesh for the field's response in a reduced basis): 6.2 min on 16 vCPUs (AMD EPYC).", "phono3py and FourPhonon, phonon Boltzmann transport with three-phonon scattering and randomly sampled four-phonon processes, after a fit of force constants to given forces (32 atoms, 147 three-phonon q-points): 8.0 min on 16 vCPUs (AMD EPYC).", "Together these used 9.7 vCPU-hours."]}}